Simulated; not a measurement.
{"formula": "Ca2AgGe", "space_group": "P4/mmm", "property": "electric field gradients and quadrupole couplings", "method": {"name": "r²SCAN", "program": "dft", "known_error": "In our tests on 74 crystals, 83 quadrupole couplings of various elements lay typically 10% from the measured ones, and within 25% four times in five, though small ones can be far off."}, "notes": ["The gradients are for atoms at rest. Vzz is the tensor's principal value of largest size. A coupling is the size of eQVzz/h, for the isotope's tabulated quadrupole moment Q (Stone, IAEA, INDC(NDS)-0833, 2021)."], "caution": "Some of these results are doubtful; see the notes after them.", "structure": {"cell": {"a": 3.559, "c": 7.641}, "sites": [["Ca", "2g", 0, 0, 0.2594], ["Ag", "1c", 0.5, 0.5, 0], ["Ge", "1d", 0.5, 0.5, 0.5]], "relaxed_in": "r²SCAN", "starting_structure": "a calculated one from the Alexandria database"}, "values": {"sites": {"Ca": {"Vzz_1e21_V_per_m2": -0.91, "asymmetry": 0.0, "Vzz_axis": "along c", "isotope": "43Ca", "quadrupole_coupling_size_MHz": 0.897, "highest_NQR_line_MHz": 0.192}, "Ag": {"Vzz_1e21_V_per_m2": 3.63, "asymmetry": 0.0}, "Ge": {"Vzz_1e21_V_per_m2": -11.2, "asymmetry": 0.0, "isotope": "73Ge", "quadrupole_coupling_size_MHz": 53.2, "highest_NQR_line_MHz": 8.86}}}, "ground_state": {"method": "r²SCAN", "program": "dft", "energy_above_hull_meV_per_atom": 107, "magnetic_order": "none"}, "notes_on_the_results": {"notes": ["At Ag and Ge, a coarser mesh of k-points may change the gradient by up to a quarter, or by 0.04 × 10²¹ V/m² where it is small.", "The remaining notes are on the crystal's structure and ground state.", "Another structure of this formula, one from the Materials Project in space group Fm-3m, lies 60 meV per atom below the crystal."]}, "run_times": {"this_property": ["r²SCAN single point with electric field gradients (4 atoms, 10,240 k-points): 24 s on 16 vCPUs (Intel Xeon).", "r²SCAN single point with electric field gradients (4 atoms, 4,046 k-points): 38 s on 4 vCPUs (Intel Xeon).", "Together these used 8.9 vCPU-minutes."]}}